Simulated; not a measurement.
{"material": "amorphous Al₅₁Sr₄₉ oxide", "family": "amorphous high-κ oxides", "design": {"base": "Al", "second": "Sr", "second_percent": 49, "third": null, "third_percent": 0, "fourth": null, "fourth_percent": 0, "nitrogen": 0}, "nominal_atomic_percent": {"Al": 22.62, "O": 55.65, "Sr": 21.73}, "method": "One cell of this glass, which learned potentials quenched from the melt and DFT then relaxed. One cell's values scatter about the glass's. Springs kept the hot anions from pairing. So fast a quench leaves more disorder than a real glass has, and the composition may really crystallise or unmix. VASP then calculated the cells in r²SCAN+rVV10 at one k-point, without spin. A cell counts as relaxed if no force is over 0.15 eV/Å. A learned potential proposes how the ions follow a strain or a field, and directions in which it slides are pinned. That can leave one cell's modulus a fifth too high. The moduli are Voigt's averages, an upper bound. Neighbours are counted within 1.32 times the cation's usual distance to its three nearest anions, and their means are over the cations. The mean bond length averages each kind of bond's median. The formation energy is from the elements' crystals and molecules, whose runs had their own cutoff and k-meshes, with no correction. The electrons' responses are plain r²SCAN's. The spectrum is of independent electrons on a finer mesh, with the empty bands raised by HSE06's shift. Tauc's line is fitted where α is 30,000 to 200,000 per cm, and no gap is given where it ends well below the cells' lowest transitions. The index is at 633 nm, from ε∞ in a finite field, with that spectrum's dispersion.", "check_against_measurements": {"summary": "Against measurements on dense films and bulk glasses of oxides and oxynitrides, this method's mean error, and its root-mean-square error in a change, were: density 1% low and 5% (45 cases); Young's modulus 18% low and 21% (29 cases); index 1% high and 3% (34 cases); dielectric constant κ 3% low and 37% (76 cases); Tauc gap 13% low and 23% (31 cases, and 1 with no value). Over amorphous materials of all sorts, they were 1% high and 2% for 50 bond lengths, and 1% high and 13% for 53 coordination numbers. No formation energy or thermal conductivity was compared.", "properties": {"density": {"bar": "met", "least_change_taken_as_resolved": "12%"}, "Young's modulus": {"bar": "missed, with an error in a change of 21% (23% among films), against a bar of 11% and 64% for predicting no change", "least_change_taken_as_resolved": "26%"}, "refractive index": {"bar": "missed, with an error in a change of 4.1% among films, against a bar of 3.5% and 19% for predicting no change", "least_change_taken_as_resolved": "7%"}, "dielectric constant κ": {"bar": "missed, with an error in a change of 37% (45% among films), against a bar of 15% and 90% for predicting no change", "least_change_taken_as_resolved": "57%"}, "Tauc gap": {"bar": "missed, with an error in a change of 23%, against a bar of 9% and 39% for predicting no change", "least_change_taken_as_resolved": "26%"}, "mean bond length": {"bar": "missed, with an error in a change of 2.7% among films, against a bar of 2% and 22% for predicting no change", "least_change_taken_as_resolved": "4%"}, "mean coordination number": {"bar": "missed, with an error in a change of 13% (15% among films), against a bar of 10% and 69% for predicting no change", "least_change_taken_as_resolved": "17%"}}}, "atoms_in_the_cell": {"Al": 22, "O": 54, "Sr": 21}, "density_g_per_cm3": 3.789, "youngs_modulus_gpa": 81.311, "mean_coordination": 5.209, "mean_bond_length_angstrom": 2.266, "formation_energy_ev_per_atom": -3.241, "static_dielectric_constant": 11.192, "refractive_index": 1.708, "tauc_gap_ev": 4.902, "bulk_modulus_gpa": 70.754, "shear_modulus_gpa": 31.071, "electronic_dielectric_constant": 2.858, "hse06_gap_between_levels_at_gamma_ev": 4.774, "failures": [], "structure_from_the_learned_potential": {"cubic_cell_side_angstrom": 11.327, "positions_angstrom": {"Al": [[0.139, 1.347, 3.272], [3.903, 5.053, 6.603], [1.804, 3.78, 8.804], [8.451, 1.637, 2.504], [5.887, 5.944, 11.065], [2.552, 4.874, 3.592], [10.64, 7.881, 6.395], [5.481, 7.161, 5.145], [0.88, 10.388, 5.098], [9.546, 2.427, 5.153], [1.85, 9.678, 10.111], [10.403, 4.917, 9.894], [7.581, 10.06, 1.298], [3.467, 1.701, 2.838], [3.09, 11.04, 7.349], [5.929, 9.611, 6.972], [0.568, 6.855, 9.127], [9.013, 2.627, 8.197], [3.182, 7.605, 2.738], [5.935, 0.755, 0.752], [0.255, 6.808, 3.243], [4.668, 9.098, 0.404]], "O": [[9.126, 4.116, 5.123], [5.978, 1.577, 10.56], [10.1, 6.823, 2.347], [2.183, 9.526, 4.353], [6.341, 9.153, 8.596], [0.542, 7.095, 7.438], [3.36, 3.42, 3.102], [8.433, 1.344, 4.24], [1.432, 7.757, 2.32], [3.515, 9.812, 10.653], [11.206, 11.023, 3.8], [3.434, 5.899, 2.432], [7.277, 2.683, 8.103], [0.85, 5.124, 9.533], [3.16, 4.774, 8.195], [4.851, 4.538, 11.3], [8.54, 9.083, 0.26], [3.903, 8.996, 1.957], [6.516, 6.02, 4.364], [0.705, 10.428, 11.202], [1.032, 2.953, 7.513], [0.857, 5.113, 3.195], [1.602, 7.946, 9.959], [10.995, 9.626, 6.192], [2.054, 2.81, 10.261], [4.09, 7.667, 4.236], [9.522, 1.765, 6.748], [5.113, 7.518, 11.187], [7.623, 0.547, 1.388], [7.412, 9.592, 2.957], [6.328, 8.637, 5.561], [4.109, 9.656, 6.935], [5.964, 10.291, 0.508], [7.688, 3.132, 2.096], [5.014, 3.775, 6.365], [4.276, 1.086, 4.27], [1.739, 1.319, 2.51], [0.018, 7.148, 4.932], [10.311, 6.725, 9.951], [6.456, 5.816, 9.381], [9.514, 1.478, 9.458], [9.044, 7.462, 6.9], [1.808, 0.149, 6.161], [10.145, 4.001, 11.326], [10.192, 1.739, 2.087], [4.681, 6.62, 6.652], [4.4, 1.125, 1.468], [11.237, 2.472, 4.578], [9.555, 4.298, 8.488], [7.155, 5.727, 0.915], [3.994, 1.157, 7.78], [1.978, 10.676, 8.689], [6.852, 11.047, 6.617], [2.621, 5.072, 5.356]], "Sr": [[5.202, 3.504, 8.924], [4.835, 10.063, 4.022], [2.568, 4.774, 0.408], [7.285, 0.204, 9.034], [2.436, 7.835, 5.964], [0.039, 0.637, 7.778], [5.677, 4.463, 2.572], [7.796, 7.242, 2.638], [8.086, 7.682, 9.34], [0.049, 4.742, 6.055], [6.27, 1.847, 5.829], [4.408, 7.684, 8.887], [10.751, 8.265, 0.499], [2.78, 2.349, 5.819], [9.871, 4.367, 2.441], [7.662, 5.348, 6.593], [3.541, 0.938, 10.224], [7.717, 3.512, 11.029], [8.587, 10.222, 5.048], [1.764, 10.247, 2.077], [11.181, 1.664, 11.198]]}}, "structure_relaxed_by_dft": {"cubic_cell_side_angstrom": 11.306, "positions_angstrom": {"Al": [[0.114, 1.367, 3.286], [3.882, 5.059, 6.652], [1.784, 3.798, 8.808], [8.412, 1.643, 2.477], [6.002, 5.995, 11.09], [2.528, 4.828, 3.594], [10.544, 7.884, 6.352], [5.359, 7.118, 5.133], [0.842, 10.399, 5.147], [9.49, 2.465, 5.151], [1.914, 9.565, 10.09], [10.336, 4.968, 9.898], [7.776, 10.059, 1.036], [3.45, 1.676, 2.866], [3.113, 11.044, 7.335], [5.993, 9.592, 6.808], [0.572, 6.855, 9.128], [9.016, 2.666, 8.196], [3.101, 7.519, 2.728], [5.866, 0.579, 0.801], [0.221, 6.766, 3.232], [4.621, 8.973, 0.497]], "O": [[9.032, 4.143, 5.144], [5.936, 1.349, 10.551], [10.065, 6.712, 2.324], [2.089, 9.494, 4.384], [6.344, 9.098, 8.432], [0.396, 7.074, 7.439], [3.382, 3.374, 3.216], [8.392, 1.388, 4.22], [1.376, 7.72, 2.308], [3.557, 9.778, 10.695], [11.128, 11.053, 3.882], [3.369, 5.825, 2.366], [7.275, 2.717, 8.147], [0.798, 5.121, 9.509], [3.16, 4.812, 8.269], [5.113, 4.457, 11.262], [8.54, 9.615, 10.847], [3.825, 8.943, 2.029], [6.357, 5.89, 4.464], [0.717, 10.265, 11.158], [1.027, 2.953, 7.52], [0.82, 5.088, 3.305], [1.827, 7.828, 9.794], [10.942, 9.632, 6.239], [2.129, 2.891, 10.276], [3.919, 7.542, 4.267], [9.515, 1.797, 6.747], [4.844, 7.336, 11.235], [7.542, 0.516, 1.446], [8.443, 9.378, 2.471], [6.253, 8.635, 5.312], [4.157, 9.724, 6.776], [5.994, 10.06, 0.718], [7.673, 3.146, 2.059], [5.01, 3.783, 6.456], [4.263, 1.088, 4.32], [1.721, 1.288, 2.554], [11.277, 7.186, 4.903], [10.319, 6.786, 10.005], [6.551, 5.969, 9.403], [9.553, 1.544, 9.457], [8.915, 7.471, 6.727], [1.801, 0.172, 6.18], [10.052, 3.999, 11.288], [10.159, 1.711, 2.07], [4.629, 6.645, 6.686], [4.338, 0.994, 1.51], [11.169, 2.526, 4.554], [9.522, 4.358, 8.461], [7.153, 5.972, 1.09], [3.979, 1.193, 7.795], [2.041, 10.596, 8.678], [6.978, 10.992, 6.519], [2.611, 5.047, 5.391]], "Sr": [[5.13, 3.324, 8.911], [4.467, 10.041, 4.168], [2.835, 5.157, 0.092], [7.431, 0.051, 9.068], [2.326, 7.793, 6.024], [0.037, 0.635, 7.817], [5.665, 4.462, 2.56], [7.879, 7.158, 3.064], [8.186, 7.755, 9.099], [11.304, 4.751, 6.034], [6.256, 1.816, 5.86], [4.48, 7.703, 8.871], [10.394, 8.398, 0.615], [2.759, 2.383, 5.813], [9.861, 4.335, 2.397], [7.511, 5.257, 6.68], [3.483, 0.905, 10.261], [7.633, 3.422, 10.98], [8.741, 10.292, 4.856], [1.68, 10.188, 2.07], [11.194, 1.774, 11.191]]}}, "run_times": ["melt and quench on the learned potential PET-MAD-S 1.6 (with VASP's single points, to correct its pressure), 6 runs (97 to 99 atoms): 6,889 to 11,015 s each on 4 vCPUs (AMD EPYC).", "r²SCAN+rVV10 relaxation in VASP, 6 runs (97 to 99 atoms): 334 to 1,056 s each on 16 vCPUs (AMD EPYC, Intel Xeon).", "r²SCAN response to a field in VASP, 4 runs (97 to 99 atoms): 760 to 1,653 s each on 16 vCPUs (AMD EPYC, Intel Xeon).", "r²SCAN+rVV10 force constants in VASP, 4 runs (97 to 99 atoms): 484 to 660 s each on 16 vCPUs (AMD EPYC).", "r²SCAN+rVV10 elastic constants in VASP, 6 runs (97 to 99 atoms): 987 to 1,463 s each on 16 vCPUs (AMD EPYC, Intel Xeon).", "HSE06 levels in VASP, 4 runs (97 to 99 atoms): 202 to 339 s each on 16 vCPUs (AMD EPYC, Intel Xeon).", "r²SCAN optical spectrum in VASP, 4 runs (97 to 99 atoms): 599 to 920 s each on 16 vCPUs (AMD EPYC)."]}